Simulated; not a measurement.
{"formula": "Bi4O5F2", "space_group": "P-1", "property": "relaxed structure and formation energy", "method": {"name": "r²SCAN", "program": "dft", "known_error": "On oxides and halides in our tests, it missed measured formation enthalpies by 0.07 eV per atom and volumes by 1% on average. Its competing phases and elements may have used any of our builds. Put on one zero, their energies agreed within 0.13 meV per atom in nine of ten, but about one magnetic run in fifty ended in another state."}, "notes": ["The values with spin–orbit coupling rest on a further run, with no atom moved. All the others leave it out. In our tests on four compounds of Pb, formation energies lay 0.12 eV per atom below measured enthalpies on average without the coupling, and 0.03 below with it.", "The hull is built from a list of measured and predicted phases of these elements, in the same method. Most of those were relaxed by a learned potential and then loosely by DFT, which in a few left the potential's cell as it was.", "Without spin–orbit coupling, which lowers free atoms of Tl, Pb, Bi and Po, the cohesive energy is too high.", "A label such as Bi1 counts that element's sites, in the structure's order.", "The formation energy is relative to rhombohedral Bi, O₂ molecules and F₂ molecules.", "With spin–orbit coupling a gap in r²SCAN is usually too narrow, so it needn't be nearer the real one than the gap without."], "structure": {"cell": {"a": 5.459, "b": 5.768, "c": 7.121, "alpha": 109.94, "beta": 104.94, "gamma": 100.95}, "sites": [["Bi", "2i", 0.0893, 0.8445, 0.2367], ["Bi", "2i", 0.4618, 0.5796, 0.7796], ["O", "1a", 0, 0, 0], ["O", "2i", 0.2386, 0.191, 0.6328], ["O", "2i", 0.2495, 0.5142, 0.0063], ["F", "2i", 0.2629, 0.5419, 0.4017]], "relaxed_in": "r²SCAN", "before_relaxation": {"source": "a calculated one from the Alexandria database", "space_group": "P-1", "cell": {"a": 5.694, "b": 5.938, "c": 7.1, "alpha": 110.47, "beta": 103.79, "gamma": 102.5}, "sites": [["Bi", "2i", 0.0824, 0.843, 0.238], ["Bi", "2i", 0.4755, 0.5714, 0.779], ["O", "1a", 0, 0, 0], ["O", "2i", 0.2329, 0.1868, 0.622], ["O", "2i", 0.253, 0.5243, 0.005], ["F", "2i", 0.2806, 0.5793, 0.4208]]}}, "values": {"formation_energy_eV_per_atom": -1.55, "energy_above_hull_meV_per_atom": 95, "cohesive_energy_eV_per_atom": 3.83, "band_gap_eV": 2.87, "gap_is_direct": false, "least_direct_gap_eV": 3.15, "density_g_per_cm3": 8.17, "volume_Å3_per_atom": 17.63, "magnetic_order": "none", "formation_energy_with_spin_orbit_eV_per_atom": -1.389, "band_gap_with_spin_orbit_eV": 2.44, "least_direct_gap_with_spin_orbit_eV": 2.67, "dimensions_of_bonding": 3, "is_polar": false, "nearest_neighbours_Å": {"Bi–O": 2.08, "Bi–F": 2.28}, "neighbours": {"Bi1": "5 O at 2.16 to 2.64 Å and 1 F at 2.60 Å", "Bi2": "3 O (1 at 2.08, 1 at 2.18 and 1 at 2.30 Å) and 2 F at 2.28 and 2.54 Å", "O1": "2 Bi at 2.16 Å (180° apart)", "O2": "3 Bi (1 at 2.08, 1 at 2.23 and 1 at 2.64 Å, the nearest two 106° apart)", "O3": "4 Bi at 2.18 to 2.52 Å", "F": "3 Bi (1 at 2.28, 1 at 2.54 and 1 at 2.60 Å)"}, "shortest_distances_of_other_pairs_Å": {"Bi–Bi": 3.45}, "lowest_mixture_of_other_formulas": [{"formula": "BiOF", "space_group": "Pbcm", "share_of_atoms": 0.545, "formation_energy_eV_per_atom": -1.946, "structure_is_by_analogy": true}, {"formula": "Bi2O3", "space_group": "P2_1/c", "share_of_atoms": 0.455, "formation_energy_eV_per_atom": -1.284, "structure_is_from": "the Materials Project"}], "energy_above_that_mixture_meV_per_atom": 95}, "notes_on_the_results": {"notes": ["DFT reaches this structure both by itself and after a learned potential has taken the relaxation's first steps. No distortion of lower symmetry was looked for, except any that an order of spins or orbitals brings, so the crystal may be unstable against one.", "Through its 5 O and 1 F, Bi1 shares edges with 4 Bi, and corners with 5 Bi (Bi–O/F–Bi 112 to 180°). Through its 3 O and 2 F, Bi2 shares edges with 4 Bi, and corners with 4 Bi (Bi–O/F–Bi 112 to 135°).", "Another structure of this formula, one from the Materials Project in space group P2_1, lies 73 meV per atom below the crystal. That structure has a formation energy of −1.624 eV per atom and 17.9 Å³ per atom, and is listed with 44 atoms in its primitive cell. On its own mesh of k-points, that structure's gap is 3.3 eV in r²SCAN.", "The BiOF in the mixture lies 2 meV per atom below a measured form, which is in space group P4/nmm (COD 1008842).", "No moments survive from a start with parallel spins.", "The band gap is indirect, from the zone-boundary point k = (0.5, −0.5, 0) to a point near k = (−0.49, 0.47, 0.45). The least direct gap lies at a point near k = (−0.44, 0.48, 0.13). Here k is in the reciprocal axes of the conventional cell.", "Without spin–orbit coupling, a wide gap in r²SCAN of an oxide of Bi is typically within about 10% of the measured edge of absorption."]}, "run_times": {"relaxation_and_ground_state": ["The learned potential PET-MAD, first guess at the structure, which DFT may not use (11 atoms): 12 s on 4 vCPUs (AMD EPYC).", "r²SCAN single point, 3 runs (11 atoms): from 7 s (36 k-points) to 22 s (48 k-points, spin-polarised) on 4 vCPUs (Intel Xeon), summing to 49 s.", "r²SCAN relaxation, 4 runs (11 atoms): from 7 s (36 k-points, 5 steps) to 20 s (36 k-points, 7 steps) on 16 vCPUs (Intel Xeon), summing to 55 s.", "r²SCAN single point with band energies (11 atoms, 48 k-points, bands at 186 k-points): 11 s on 16 vCPUs (Intel Xeon).", "r²SCAN single point with band energies, 2 runs (11 atoms, 48 k-points): 15 s (bands at 46 k-points) and 16 s (bands at 45 k-points) on 4 vCPUs (Intel Xeon).", "r²SCAN+SOC single point with band energies, 2 runs (11 atoms, 36 k-points): 12 s (with a search for the band edges over many further k-points) and 13 s (bands at 14 k-points) on 16 vCPUs (Intel Xeon).", "Together these used 30 vCPU-minutes."]}}